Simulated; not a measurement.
{"formula": "Cs2CaHgCl6", "space_group": "Fm-3m", "property": "electric field gradients and quadrupole couplings", "method": {"name": "r²SCAN+rVV10", "program": "dft", "known_error": "In our tests on 74 crystals, 83 quadrupole couplings of various elements lay typically 10% from the measured ones, and within 25% four times in five, though small ones can be far off."}, "notes": ["The gradients are for atoms at rest. Vzz is the tensor's principal value of largest size. A coupling is the size of eQVzz/h, for the isotope's tabulated quadrupole moment Q (Stone, IAEA, INDC(NDS)-0833, 2021).", "Spin–orbit coupling is left out, which can move the gradients at and beside Hg. In our tests it moved some heavy elements' by next to nothing, and Bi's in Bi₂Se₃ by over half.", "The remaining notes are on the crystal's structure and ground state.", "The gap of a halide in r²SCAN+rVV10 is typically 25 to 35% too narrow, by our tests."], "structure": {"cell": {"a": 10.654}, "sites": [["Cs", "8c", 0.25, 0.25, 0.25], ["Ca", "4a", 0, 0, 0], ["Hg", "4b", 0.5, 0.5, 0.5], ["Cl", "24e", 0.2516, 0, 0]], "relaxed_in": "r²SCAN+rVV10", "starting_structure": "a calculated one from the Alexandria database"}, "values": {"sites": {"Cs": {"Vzz_1e21_V_per_m2": 0.0}, "Ca": {"Vzz_1e21_V_per_m2": 0.0}, "Hg": {"Vzz_1e21_V_per_m2": 0.0}, "Cl": {"Vzz_1e21_V_per_m2": 9.46, "asymmetry": 0.0, "Vzz_axis": "along ⟨100⟩ (along its bonds to Ca and Hg)", "isotope": "35Cl", "quadrupole_coupling_size_MHz": 18.7, "highest_NQR_line_MHz": 9.35}}}, "ground_state": {"method": "r²SCAN+rVV10", "program": "dft", "energy_above_hull_meV_per_atom": 15, "magnetic_order": "none"}, "notes_on_the_results": {"notes": ["Among the atoms of Cl, Vzz lies along 3 different directions.", "By Löwdin's projections, Cl's p orbital along the axis of Vzz holds 1.78 electrons, and the two across it 1.88 each on average. These counts move charge from anions to cations, so they compare only between sites with like neighbours, and to about 0.03 electron. In our tests an imbalance of under 0.2 electron followed the gradient poorly."]}, "run_times": {"this_property": ["r²SCAN+rVV10 single point with electric field gradients (10 atoms, 5×5×5 k-mesh): 18 s on 4 vCPUs (Intel Xeon).", "r²SCAN+rVV10 single point (10 atoms, 5×5×5 k-mesh): 18 s on 4 vCPUs (Intel Xeon).", "Together these used 2.4 vCPU-minutes."]}}